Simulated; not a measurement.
{"material": "amorphous Hf₄₆Si₃₉La₁₅ oxide", "nominal_atomic_percent": {"Hf": 15.73, "La": 5.13, "O": 65.81, "Si": 13.33}, "how_its_cells_were_made": "The learned potential PET-MAD-S 1.6 cooled 6 melts of about 100 atoms (starting temperature 4100 to 4500 K) at 91 to 99 K/ps, with its pressure corrected to DFT's, to 45% of their starting temperature, and then to 300 K in a few ps. VASP, in r²SCAN+rVV10 without spin, then relaxed each glass's atoms and volume at 0 K. Springs kept the hot anions from pairing. So fast a quench leaves more disorder than a real glass has, and the composition may really crystallise or unmix.", "cell": "Number 2 of 6. One cell's values scatter about the glass's.", "atoms_in_the_cell": {"Hf": 16, "La": 4, "O": 66, "Si": 14}, "structure": {"method": "A learned potential's quench, last relaxed in r²SCAN+rVV10 by our DFT code.", "cubic_cell_side_angstrom": 11.304, "positions_angstrom": {"Hf": [[0.5, 6.69, 0.58], [0.61, 10.4, 6.16], [2.8, 5.88, 7.11], [2.31, 0.35, 3.79], [10.61, 10.39, 1.45], [8.1, 0.82, 3.06], [9.42, 10.85, 9.23], [2.15, 1.15, 0.74], [3.05, 6.26, 10.38], [1.55, 2.1, 6.55], [4.61, 3.61, 7.84], [7.1, 10.92, 0.18], [4.98, 1.76, 2.28], [4.33, 0.67, 9.73], [4.32, 5.42, 1.91], [7.4, 2.98, 5.05]], "La": [[10.45, 5.51, 9.0], [9.14, 5.09, 2.26], [1.4, 9.72, 9.42], [8.2, 8.35, 5.67]], "O": [[8.12, 10.29, 7.29], [8.63, 10.59, 1.65], [2.31, 0.48, 10.17], [6.14, 4.54, 8.77], [2.9, 1.92, 2.49], [9.17, 7.29, 3.82], [5.19, 7.74, 10.16], [4.09, 1.47, 7.76], [6.01, 9.4, 0.72], [4.27, 0.98, 0.47], [9.96, 10.42, 5.53], [4.39, 11.22, 3.36], [8.33, 1.05, 5.26], [3.45, 5.03, 8.82], [8.4, 2.9, 3.34], [8.35, 9.56, 10.38], [4.42, 5.69, 3.87], [2.0, 10.05, 4.82], [10.82, 10.74, 10.74], [7.06, 10.43, 3.91], [3.18, 7.52, 8.64], [10.24, 8.35, 0.58], [0.8, 6.0, 7.07], [0.32, 7.51, 4.87], [1.57, 0.35, 7.4], [4.77, 2.76, 9.82], [8.5, 1.07, 10.39], [1.35, 11.08, 1.92], [7.14, 3.46, 10.92], [10.15, 5.66, 0.12], [6.81, 1.11, 1.5], [10.2, 1.09, 2.24], [6.23, 1.69, 3.9], [10.92, 9.19, 3.01], [0.78, 1.13, 4.98], [9.39, 3.01, 0.61], [4.92, 9.17, 4.76], [4.82, 5.08, 11.08], [2.54, 5.83, 1.07], [7.65, 7.34, 0.1], [8.66, 3.47, 6.61], [9.62, 7.52, 9.48], [11.26, 6.55, 2.5], [6.16, 0.05, 9.83], [6.83, 4.84, 4.64], [9.38, 1.09, 7.61], [9.25, 3.23, 9.19], [5.16, 3.66, 2.0], [1.16, 5.68, 10.1], [6.05, 7.11, 5.49], [5.66, 2.63, 6.28], [5.44, 11.29, 5.9], [4.75, 5.15, 6.44], [5.3, 8.54, 7.45], [10.87, 3.76, 2.55], [3.32, 1.52, 5.32], [10.83, 10.28, 8.1], [2.67, 3.77, 6.82], [0.97, 8.59, 7.08], [3.4, 7.37, 5.95], [0.6, 2.32, 0.55], [1.81, 7.98, 10.99], [11.19, 2.99, 7.42], [9.85, 7.25, 6.8], [5.44, 6.97, 1.45], [3.9, 9.96, 9.2]], "Si": [[9.0, 8.09, 10.82], [4.48, 8.51, 8.86], [10.73, 7.69, 3.53], [8.89, 0.04, 6.36], [10.67, 2.52, 1.57], [5.49, 5.61, 5.05], [9.62, 2.72, 7.63], [4.65, 1.33, 6.21], [6.08, 7.86, 0.29], [0.11, 7.36, 6.46], [4.79, 8.12, 5.94], [8.53, 2.67, 10.6], [5.75, 4.02, 10.26], [5.52, 10.62, 4.39]]}}, "density": {"method": "The volume that VASP's r²SCAN+rVV10 gave after the learned potential's quench.", "known_error": "It was 4% from the measured density (root mean square) in 45 oxide glasses and dense films.", "g_per_cm3": 5.59}, "thermal_conductivity": {"method": "Calculated by the harmonic theory of Allen and Feldman, in r²SCAN+rVV10 without spin, by our plane-wave PAW DFT code. That relaxed the cell's atoms again at its volume, to 0.003 eV/Å, and found its force constants by perturbation theory, at 500 eV and Γ. They were interpolated to 4×4×4 wavevectors, with the long-ranged forces of the Born charges. A mode's diffusivity sums its couplings to the others by the heat flux, and we gave that sum's delta function a Gaussian's standard deviation of 1.3 meV, which is four spacings of the lower half of the modes. The modes have Bose–Einstein statistics, and the structure is frozen at every temperature. Anharmonicity, the long free paths of sound waves, any electrons' heat and a film's interfaces are left out.", "known_error": "It usually reads low, and it failed its check on films. For about 55 bulk oxide glasses at room temperature, it gave a median 0.8 of the measured value, and 0.65 to 1.1 for eight in ten. About a quarter of those were measured as diffusivities, which we multiplied by our own heat capacities. For 19 oxide and nitride films the median was 0.8 too, but that range was 0.5 to 1.6, and it predicted the changes between one laboratory's films no better than assuming none. In–Zn and In–Ga–Zn oxides read 0.45 to 0.75, and no oxide of Hf or Zr could be checked. Other temperatures are nearly unchecked, and the cold values can be much lower still, as Si₃N₄'s was at 100 K.", "at_300_k_w_per_m_k": 0.564, "along_x_y_and_z_at_300_k_w_per_m_k": [0.531, 0.534, 0.627], "by_temperature_w_per_m_k": {"100 K": 0.301, "150 K": 0.4, "200 K": 0.472, "250 K": 0.525, "300 K": 0.564, "400 K": 0.616, "500 K": 0.648, "600 K": 0.667}}, "dielectric_response": {"method": "Perturbation theory in r²SCAN+rVV10 by our DFT code, on a shifted 2×2×2 mesh, with the ions' part from the harmonic modes at Γ. One soft mode can dominate that part in a cell.", "known_error": "These weren't themselves checked against measurements. In 356 oxide cells both constants were a median 2% above those of a method in VASP, whose static constant erred by about 25% against measured oxides. That one was 1.6 to 1.8 times too high for five of nine films with much La or Zr, and only 0.4 to 0.6 of the four highest measured constants, those of Nb₂O₅, SrTa₂O₆, LaLuO₃ and a bismuth borate.", "electronic_dielectric_constant": 3.15, "static_dielectric_constant": 10.6, "mean_born_charges_e": {"Hf": 4.54, "La": 4.02, "O": -2.06, "Si": 3.38}}, "run_times": ["r²SCAN+rVV10 relaxation, perturbation theory with a field and Allen–Feldman sums in our DFT code (100 atoms): 731 s on 16 vCPUs (AMD EPYC)."]}